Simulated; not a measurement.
{"property": "capture of carriers at a defect's level", "host": "germanium", "formula": "Ge", "space_group": "Fd-3m", "defect": "In on a site of Ge next to N on a site of Ge", "symbol": "In_Ge–N_Ge", "level": "(0/-1)", "series": ["Capture at the levels of In_Ge–N_Ge in germanium", "Capture at the (0/-1) level of In_Ge in germanium, alone and with a neighbouring defect", "Capture at the (0/-1) level of N_Ge in germanium, alone and with a neighbouring defect"], "method": "Every value is calculated by DFT, and not measured, in our plane-wave PAW DFT code. Each is under its method's name: the screened hybrid HSE06; DD-r²SCAN, which is r²SCAN with a share of 1/ε∞ = 0.065 of unscreened exact exchange; the middle-range hybrid HISS; or plain r²SCAN, whose gap is too narrow. The cell has 216 sites, on the measured lattice (at 298 K, doi:10.1107/S0021889875010965), with a shifted 2×2×2 k-mesh and smooth cutoffs centred on 480 eV (HSE06 and HISS) and 510 eV (DD-r²SCAN and r²SCAN). The defect's runs and the band edges take large frozen cores for Ge. Each charge's start came from a search of many sites, shapes and spins in r²SCAN and HSE06, on an earlier build. HSE06 relaxed those starts. To find two states that a downhill path joins, one charge's structure is then given the other charge and relaxed. Each method relaxed both states at those spins, and followed each along the line through the minima, with closed shells kept unpolarised. Lower electronic states were searched for at both minima's structures, and not at the other points. The points take a looser SCF tolerance than the default, which moved a test's energy by under 0.2 meV. Where the carrier leaves its orbital on the defect, the difference of the two curves is extended as a straight line. Levels have Kumagai and Oba's correction (Phys. Rev. B 89, 195205), and count from that method's own band edges. Cross-sections follow Alkauskas, Yan and Van de Walle (Phys. Rev. B 90, 075202), on each method's anharmonic curves. All take HSE06's electron–phonon coupling with the bands within 26 meV of the edge, uncorrected for the cell's charge, and a point charge's Sommerfeld factor at HSE06's harmonic mean mass. That analysis is by our own code. There is no spin–orbit coupling, dispersion term, vibrational entropy or narrowing of the gap by vibrations.", "lab_check": {"result": "This kind missed most of the marks that were set before it was compared with measurements. Only its levels passed. The figures are HSE06's, mostly for Si, Ge and GaN, and no gate oxide or silicon nitride was checked.", "levels": "Passed in HSE06 and DD-r²SCAN, and missed in the other two. 55 of 57 were found, and missed by 0.13 eV on average (10% of the gap), and by up to 0.67. DD-r²SCAN's missed by 0.13, HISS's by 0.18 and r²SCAN's by 0.28. Differences within a host missed by 0.14 eV, which is 90% of their mean size, though those over 0.2 eV had the right sign in 93% of pairs. The only three in oxides (Ga₂O₃ and ZnO) were all about 0.4 eV too shallow (34 to 71% of their depth). HSE06's gaps of GaN and AlN are 8% too narrow, and the other hybrids' 5 to 16% too wide. Oxides' gaps may be further off.", "relaxation_energies": "Missed. 20 were too large by 0.17 eV on average (53% of the measured mean), as an offset and not a factor, and the other hybrids' were larger still. In GaN about 0.07 eV of that comes from how the measured ones are defined. Changes within a host were good to 28%, and those over 0.1 eV had the right sign in 96% of pairs. Ten phonon energies were 37% too low, largely as they leave out the ions beyond the cell.", "light": "Missed. All 16 energies were too low, by 0.45 eV on average (17%; DD-r²SCAN's missed by 12% and HISS's by 11%) and by up to 1.3 in ZnO, though changes over 0.2 eV within a host all had the right sign. Ten widths in GaN were within 11% on average, but their order was unreliable.", "cross_sections": "Missed badly. 30 of 44 got a value. The 16 that release under three times their relaxation energy were off by a median factor of 10, and by up to 10⁵. The other 14 were off by a median factor of about 6,000, and by up to 10¹⁰ or more, nearly all too low, as were all 7 at attractive centres.", "barriers": "Missed. The cross-sections' own had a value for only 11, which missed by 0.02 eV on average, or as much as their size. Of the 16 classical barriers on the curves, 8 were under 0.1 eV, and the rest were 0.12 to 2.3 eV. So a high barrier or a small cross-section here doesn't show that the real capture is slow."}, "known_error": "A random sample, of 69 levels of 25 defects, was repeated in HSE06 in a cell about twice as large, at one k-point. In gaps over 2 eV the levels moved by 0.3% of the gap on average, the relaxation energies by 1.5% of their mean and the barriers by 5% of theirs. In narrower gaps those were 1.3%, 7% and 27%, the last mostly in a few cases. Cross-sections typically moved under twofold, but at worst by over 10⁵ (in Ge). By the later, fuller set of those repeats, about one in nine distances between the minima, and one in seven Huang–Rhys factors, moved by 10% or more. Searching 26 crossings in all coordinates changed their barriers by about 20% of their mean, and lowered 5 by over 0.1 eV. In a small cell, VASP's HSE06 repeated 172 sums of the two relaxation energies to 0.3% of their mean in the wider gaps, and to 0.5% in the narrower. In one more it ended in another electronic state, and was 55% higher. A barrier that rests on an extended curve is rough. Searching 61 defects again, with three times the random moves, found a lower state at 7 of their 183 stable charges (4%).", "definitions": "Q is the mass-weighted distance along the straight line from the higher charge's minimum (x = 0) to the lower's (x = 1). A charge's relaxation energy is its energy at the other's structure above its own minimum. Its phonon energy is from the cell's curvature along Q about that minimum, and its Huang–Rhys factor counts the phonons in its relaxation. A barrier on the curves is the least classical energy at which the two states meet, with the carrier at its band's edge. Tunnelling or a crossing off the line can make a real activation energy far lower, and a repulsive centre's field adds to it. Marcus's is (released − λ)²/4λ, for the mean relaxation energy λ, where the two are within twofold. A capture is inverted if it releases more than the final charge's relaxation energy. Light's energies are vertical ones, between the level and that band's edge. They're given where they lie in the gap and both charges keep the carrier on the defect, and don't show that it glows. A width is at half height, for a Gaussian. It takes one vibration along the line for all those in the cell, and so is narrower than they would give wherever soft and stiff ones both take part. A cross-section is for direct capture by many phonons alone, into one final structure, and is the coefficient over √(3kT/m), with the density-of-states mass. It leaves out capture through excited or hydrogen-like states, other vibrations, Auger capture and light, so a real one can be far larger. The carrier is taken to be in its band, though many oxides trap holes by themselves. A host's atom between the sites, with an empty site beside it, has sometimes just swung aside by about 1 Å, with its bonds whole. A small v is a vacancy.", "notes_with_values_in_HSE06_unless_they_name_another_method": ["Some of these results are doubtful; see the notes after them."], "band_gap_eV": {"HSE06": 0.79, "DD-r²SCAN": 0.7, "HISS": 1.06, "r²SCAN": 0.45}, "level_above_valence_band_eV": {"HSE06": 0.67, "HISS": 0.93}, "distance_between_the_minima_u½Å": {"HSE06": 1.0, "HISS": 1.02}, "longest_move_of_an_atom_Å": {"HSE06": 0.03, "HISS": 0.04}, "states": [{"charge": 0, "net_spin_μB": 0, "structure_in_HSE06": "One N lies on a 4-fold site of Ge, with 3 Ge at 2.05 Å and 1 In at 2.34 Å. One In lies 0.34 Å from a 4-fold site of Ge, with 1 N at 2.34 Å and 3 Ge at 2.61 Å. Those two atoms are 2.34 Å apart.", "relaxation_energy_eV": {"HSE06": 0.03, "HISS": 0.04}, "phonon_energy_meV": {"HSE06": 16, "HISS": 17}, "Huang_Rhys_factor": {"HSE06": 2.0, "HISS": 2.1}}, {"charge": -1, "net_spin_μB": 1, "structure_in_HSE06": "One N lies on a 4-fold site of Ge, with 3 Ge at 2.06 Å and 1 In at 2.30 Å. One In lies 0.37 Å from a 4-fold site of Ge, with 1 N at 2.30 Å and 3 Ge at 2.61 Å. Those two atoms are 2.30 Å apart.", "relaxation_energy_eV": {"HSE06": 0.03, "HISS": 0.03}, "phonon_energy_meV": {"HSE06": 16, "HISS": 16}, "Huang_Rhys_factor": {"HSE06": 1.8, "HISS": 1.9}}], "electron_capture": {"reaction": "In_Ge–N_Ge(0) + e⁻ → In_Ge–N_Ge(-1)", "centre": "neutral", "energy_released_eV": {"HSE06": 0.12, "HISS": 0.13}, "barrier_rests_on_an_extended_curve_in": "HSE06 and HISS", "barrier_on_the_curves_eV": {"HSE06": 0.09, "HISS": 0.09}, "Marcus's_barrier_eV": {"HSE06": 0.07, "HISS": 0.07}, "emitted_light_eV": {"HSE06": 0.09, "HISS": 0.1}, "its_width_at_0_K_eV": {"HSE06": 0.05, "HISS": 0.05}, "absorbed_light_that_frees_the_carrier_eV": {"HSE06": 0.15, "HISS": 0.17}, "no_cross_section": "The coupling's run didn't finish."}, "hole_capture": {"reaction": "In_Ge–N_Ge(-1) + h⁺ → In_Ge–N_Ge(0)", "centre": "attractive", "energy_released_eV": {"HSE06": 0.67, "HISS": 0.93}, "barrier_rests_on_an_extended_curve_in": "HSE06", "barrier_on_the_curves_eV": {"HSE06": 2.1, "HISS": "over 2.5"}, "Marcus's_barrier_eV": {"HSE06": "over 2.5", "HISS": "over 2.5"}, "emitted_light_eV": {"HSE06": 0.64, "HISS": 0.9}, "its_width_at_0_K_eV": {"HSE06": 0.06, "HISS": 0.06}, "absorbed_light_that_frees_the_carrier_eV": {"HSE06": 0.7, "HISS": 0.96}, "no_cross_section": "The coupling's run didn't finish."}, "agreement_between_methods": {"the_level_lies": {"in the gap's upper half": "HSE06 and HISS"}, "the_lower_barrier_on_the_curves_is": {"the electron's": "HSE06 and HISS"}, "the_electron's_capture_is": {"inverted": "HSE06 and HISS"}, "the_hole's_capture_is": {"inverted": "HSE06 and HISS"}, "range_of_λ_among_the_hybrids_as_percent_of_its_mean": 11}, "atoms_in_HSE06": {"orbital_that_takes_the_carrier": "By Löwdin's projections at x = 0.5 and one k-point, which can make like atoms differ, it has 8% on N1 (mostly s), 8% on Ge3 (mostly p), 8% on Ge2 (mostly p) and 6% on Ge1 (mostly p), and 29% on the half of the atoms that is furthest from the defect.", "bonds_and_near_distances_that_change_most_Å_from_0_to_-1": ["N1–In1 2.341 → 2.304", "Ge12–Ge2 2.525 → 2.509", "Ge13–Ge3 2.525 → 2.509", "Ge1–Ge9 2.525 → 2.509", "Ge2–Ge11 2.525 → 2.509", "Ge1–Ge10 2.525 → 2.509"], "columns": "atom | place at x = 0, in Å from the defect's middle | move to x = 1, in Å | moments at x = 0 and 1, in μB", "nearest_atoms": ["N1 | 0.68 0.68 -0.68 | 0.00 0.00 0.00 | 0.00 0.06", "In1 | -0.68 -0.68 0.68 | 0.02 0.02 -0.02 | 0.00 0.04", "Ge1 | -0.62 1.79 -1.79 | -0.02 0.00 0.00 | 0.00 0.07", "Ge2 | 1.79 1.79 0.62 | 0.00 0.00 0.02 | 0.00 0.07", "Ge3 | 1.79 -0.62 -1.79 | 0.00 -0.02 0.00 | 0.00 0.07", "Ge4 | -2.28 -2.28 -0.61 | 0.01 0.01 0.01 | 0.00 0.01", "Ge5 | -2.28 0.61 2.28 | 0.01 -0.01 -0.01 | 0.00 0.01", "Ge6 | 0.61 -2.28 2.28 | -0.01 0.01 -0.01 | 0.00 0.01", "Ge7 | 3.33 3.33 -0.58 | -0.01 -0.01 0.02 | 0.00 0.01", "Ge8 | 3.33 0.58 -3.33 | -0.01 -0.02 0.01 | 0.00 0.01", "Ge9 | -2.21 0.51 -3.28 | -0.01 0.02 0.00 | 0.00 0.02", "Ge10 | -2.21 3.28 -0.51 | -0.01 0.00 -0.02 | 0.00 0.02", "Ge11 | 3.28 0.51 2.21 | 0.00 0.02 0.01 | 0.00 0.02", "Ge12 | 0.51 3.28 2.21 | 0.02 0.00 0.01 | 0.00 0.02", "Ge13 | 0.51 -2.21 -3.28 | 0.02 -0.01 0.00 | 0.00 0.02"]}, "curves_in_HSE06": {"columns": "x | Q in u½Å | the cell's energy in eV above its own minimum, of In_Ge–N_Ge(0) | of In_Ge–N_Ge(-1). Brackets mark a point that the curve leaves out, as one charge's electrons are changing their state there or before it, and a dash one that wasn't obtained.", "points": ["-9.42 | -9.41 | 2.590 | –", "-6.83 | -6.82 | 1.391 | (1.580)", "-4.40 | -4.40 | 0.592 | (0.763)", "-2.09 | -2.09 | 0.136 | (0.257)", "0.00 | 0.00 | 0.000 | 0.028", "0.25 | 0.25 | 0.002 | 0.016", "0.50 | 0.50 | 0.008 | 0.007", "0.75 | 0.75 | 0.018 | 0.002", "1.00 | 1.00 | 0.032 | 0.000", "3.20 | 3.20 | 0.337 | 0.147", "5.41 | 5.41 | 0.985 | 0.616", "7.56 | 7.55 | 1.969 | 1.415", "9.74 | 9.73 | (3.347) | 2.618"]}, "host_crystal": {"primitive_cell_Å": ["0.0000 2.8289 -2.8289", "-2.8285 -2.8288 0.0000", "0.0000 2.8289 2.8289"], "supercell_matrix": [[3, 6, 3], [3, 0, 3], [3, 0, -3]], "nearest_image_Å": 17, "means_over_directions_in_HSE06": {"optical_permittivity": 15.36, "static_permittivity": 15.4}, "masses_of_one_band_and_valley_in_HSE06": {"electron": {"density_of_states": 0.21, "harmonic_mean": 0.12}, "hole": {"density_of_states": 0.39, "harmonic_mean": 0.077}}}, "notes_on_the_results": {"notes_with_values_in_HSE06_unless_they_name_another_method": ["In HSE06 and HISS the carrier's orbital reaches across much of the cell, so its values may depend on the cell's size.", "In DD-r²SCAN and r²SCAN a carrier spread over the cell on relaxing, so there are no values."]}, "run_times": ["HSE06 relaxation and search for lower electronic states in our DFT code, 3 runs (216 atoms): 44 to 65 s each on one H100.", "HSE06 in our DFT code: both charges' relaxations, the points of both curves, and the searches for lower electronic states (216 atoms): 614 s on one H100.", "HSE06 relaxation of the perfect supercell, and band edges in the primitive cell, in our DFT code (216 atoms): 23 s on one H200.", "DD-r²SCAN in our DFT code: both charges' relaxations, the points of both curves, and the searches for lower electronic states (216 atoms): 841 s on one H100.", "DD-r²SCAN relaxation of the perfect supercell, and band edges in the primitive cell, in our DFT code (216 atoms): 24 s on one H200.", "HISS in our DFT code: both charges' relaxations, the points of both curves, and the searches for lower electronic states (216 atoms): 600 s on one H100.", "HISS relaxation of the perfect supercell, and band edges in the primitive cell, in our DFT code (216 atoms): 38 s on one H200.", "r²SCAN in our DFT code: both charges' relaxations, the points of both curves, and the searches for lower electronic states (216 atoms): 5,960 s on 32 vCPUs (AMD EPYC 9755).", "r²SCAN relaxation of the perfect supercell, and band edges in the primitive cell, in our DFT code (216 atoms): 76 s on 32 vCPUs (AMD EPYC)."]}